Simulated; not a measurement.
{"title": "Diffusion of Sn through OsAl, by Al vacancies", "series": ["Guests in OsAl, on the Al site", "Sn in intermetallic compounds, on a host atom's site"], "method": "Plane-wave PAW DFT in our DFT code, in a neutral periodic cell of the ideal crystal, of fixed size, at 0 K, with no zero-point energy or spin–orbit coupling. The learned potentials PET-MAD-S 1.6 and PET-OMat-S 1.0 proposed starting structures, and give none of the values. r²SCAN relaxed them with quicker settings: a 2×2×2 k-mesh, a smearing of 0.2 eV, coarser grids, larger cores for a host's late metals, and plane waves that fade out around 390 eV. r²SCAN's energies are single points at those structures, on a 5×5×5 mesh (interpolated from a coarser one) with that cutoff at 570 eV and a search for lower electronic and magnetic states, and are extrapolated from a smearing of 0.1 eV to none. PBEsol, RPBE and optB86b-vdW gave single points on the coarse mesh, with spin only where r²SCAN has moments and with those structures stretched to each one's own lattice, and take r²SCAN's correction for the mesh.", "search": "As the barrier was high, each potential led a search of its own. In the one that is kept, the potential found 15 forms and tried 76 paths between them. Over both, r²SCAN made 33 relaxations, screened the saddles that could matter by single points, and made 6 climbing-image elastic bands, from bent starts. No saddle's vibrations were calculated. The search allows one vacancy, within 5.4 Å of the guest, and at most one host atom on a wrong site, so it leaves out clusters of vacancies. This is diffusion through the perfect lattice, while in a real film grain boundaries are often much faster.", "definitions": "The migration barrier is the highest saddle of the lowest path found on which the guest can travel without end, over the defect's lowest form. The pair has to travel as a whole, so the vacancy must also get round the guest, or leave it and come back. A binding energy is positive where the two attract. The activation energies are the highest saddle over the lone guest on its site, with and without the cost of making the vacancy, and hold at low temperature while few guests are paired. But where a vacancy costs less than the binding energy, most guests on these sites are paired in equilibrium, so the one with equilibrium vacancies counts from the pair, and equals the migration barrier. Clusters aren't allowed for. A guest that prefers another sort of site has to pay that difference too. A removed host atom goes to a reservoir at either of two limits. Each is where the host meets that pure element (hexagonal close-packed Os; face-centred cubic Al) or, if that comes first, where the other element's vacancies cost nothing. Each method has its own limits, which are named as in r²SCAN. These are outer bounds, which ignore antisites, the host's other compounds and any that the guest would form. A relaxation volume is by how much the defect would swell a free crystal, and directions are on the conventional cell's three axes.", "known_errors": "Against measurements, the main method's activation energies with equilibrium vacancies, taken at a pure element's chemical potential or midway between the two and not at these records' narrower limits, were 51% off on average (2.25 eV, and at worst 101% too high, for Mo in MoSi₂) for 10 cases in TiC, ZrC, NbC, NiAl, MoSi₂, TiSi₂, CoSi₂ and TiN, and 9 were too high. That misses our mark for the values. The other functionals erred alike. The cell's size and the search's limits explain a part. The rest, which wasn't tested, is probably that real samples are off stoichiometry, and diffuse by clusters of defects or along boundaries. So diffusion in a real film may be many decades faster. The barrier wasn't checked apart from the other terms. In tests, a final mesh 1.6 times as dense moved 9 barriers by 0.01 eV on average (0.4% of their size, and 0.03 eV at most), and 21 vacancies' formation energies by 0.03 eV on average (1.4% of their size, and 0.13 eV at most). Cells of twice the size moved 14 barriers by 0.09 eV on average (3.0% of their size, and 0.39 eV at most), and 12 vacancies' formation energies by 0.07 eV on average (2.3% of their size, and 0.29 eV at most). VASP in our DFT code's place moved 7 barriers by 0.01 eV on average (0.3% of their size, and 0.02 eV at most), and 4 vacancies' formation energies by 0.01 eV on average (0.3% of their size, and 0.02 eV at most). The search can miss a lower path or form. Of 53 routes that a test searched again, twice as hard and with other potentials, 4 ended with a saddle or a resting form over 0.1 eV lower, and 2 with one that much higher, by up to 23% of the barrier. Binding energies are less sure in proportion. The denser mesh moved 7 of them by 0.03 eV on average (9% of their size, and 0.06 eV at most), and the larger cells moved 10 by 0.04 eV (10%, and 0.14 eV at most).", "doubts": ["Some of these results are doubtful; see the notes after them."], "host": {"name": "OsAl", "structure": "CsCl type", "space_group": "Pm-3m (221)", "r²SCAN lattice constants, Å": [2.998, 2.998, 2.998], "r²SCAN bulk modulus, GPa": 253, "supercell": "108 sites, at least 12.72 Å from their images", "formation energy, eV per atom": {"r²SCAN": -0.44, "PBEsol": -0.35, "RPBE": -0.36, "optB86b-vdW": -0.37}, "r²SCAN mean Bader charges, e": {"Os": -2.29, "Al": 2.29}, "r²SCAN chemical potentials, in eV from the pure elements'": {"Os-rich": {"Os": 0.0, "Al": -0.89}, "Al-rich": {"Os": -0.89, "Al": 0.0}}}, "values": {"migration barrier, eV": {"r²SCAN": 4.31, "PBEsol": 4.12, "RPBE": 3.83, "optB86b-vdW": 3.83}, "vacancy's formation energy, eV": {"against pure Al": {"r²SCAN": 3.09, "PBEsol": 3.01, "RPBE": 2.78, "optB86b-vdW": 2.98}, "Os-rich": {"r²SCAN": 2.2, "PBEsol": 2.31, "RPBE": 2.06, "optB86b-vdW": 2.25}, "Al-rich": {"r²SCAN": 3.09, "PBEsol": 3.01, "RPBE": 2.78, "optB86b-vdW": 2.98}}, "activation energy with equilibrium vacancies, eV": {"Os-rich": {"r²SCAN": 6.0, "PBEsol": 5.93, "RPBE": 5.39, "optB86b-vdW": 5.58}, "Al-rich": {"r²SCAN": 6.88, "PBEsol": 6.63, "RPBE": 6.11, "optB86b-vdW": 6.32}}, "the lone vacancy": "It rebuilds itself, which gains 1.41 eV in r²SCAN with the quicker settings. Empty or shared site: Os. An atom of Os stands on a site of Al.", "binding energy of the lowest pair, eV": {"r²SCAN": 0.51, "PBEsol": 0.5, "RPBE": 0.49, "optB86b-vdW": 0.49}, "activation energy at a fixed concentration of vacancies, eV": {"r²SCAN": 3.79, "PBEsol": 3.62, "RPBE": 3.33, "optB86b-vdW": 3.33}, "the path's highest hop that moves the guest": {"in which": "the guest moves 2.8 Å", "its top over the lowest pair, eV": {"r²SCAN": 3.92, "PBEsol": 3.68, "RPBE": 3.34, "optB86b-vdW": 3.41}}, "directions": "That barrier is for travel in all three dimensions.", "agreement": "r²SCAN, PBEsol, RPBE and optB86b-vdW put the migration barrier from 3.83 to 4.31 eV, a spread of 11% of r²SCAN's value."}, "rates": {"about": "Each is log₁₀ of a rate in s⁻¹, as ν exp(−E/kT) with that functional's energy. ν is 7 THz, the frequency in a sine-shaped well of the limiting hop's r²SCAN height, length and mass. That leaves out the entropy and the number of equivalent hops, which can add two or more decades, and an error of 0.1 eV is 0.75 decades at 400 °C.", "one pair's passages over the highest saddle": {"100 °C": {"r²SCAN": -45.3, "PBEsol": -42.7, "RPBE": -38.8, "optB86b-vdW": -38.9}, "400 °C": {"r²SCAN": -19.4, "PBEsol": -18.0, "RPBE": -15.8, "optB86b-vdW": -15.8}, "800 °C": {"r²SCAN": -7.4, "PBEsol": -6.5, "RPBE": -5.1, "optB86b-vdW": -5.1}}}, "the lowest form, in r²SCAN": {"form": "The guest is on a site of Al, 0.19 Å from its centre. Empty or shared site: Os (2.4 Å from the guest). An atom of Os (4.7 Å from the guest) stands on a site of Al.", "guest's nearest atoms' distances, Å": {"Os": [2.63, 2.63, 2.63, 2.69, 2.69, 2.69, 2.77], "Al": [2.93, 2.93, 2.93, 3.13, 3.13, 3.13]}, "guest's Bader charge, e": 0.69, "guest's Bader volume, Å³": 15.2, "guest's moment, μB": 0.0, "relaxation volume, Å³": 5.1, "atoms around the guest (x y z from it, Å)": "Os -1.69 -1.43 1.42; Os 1.43 1.69 1.42; Os 1.43 -1.43 -1.69; Os -1.62 1.62 1.41; Os -1.62 -1.41 -1.62; Os 1.41 1.62 -1.62; Os -1.60 1.60 -1.60; Al -0.14 0.14 2.92; Al 2.93 0.13 -0.13; Al -0.13 -2.93 -0.13; Al -0.11 0.11 -3.13; Al -0.11 3.13 -0.11; Al -3.13 0.11 -0.11"}, "the highest saddle, in r²SCAN": {"on a hop in which": "an atom of Al moves 3.07 Å", "that atom's nearest atoms' distances, Å": {"Os": [2.35, 2.35, 2.36, 2.36]}, "guest's nearest atoms' distances, Å": {"Os": [2.63, 2.63, 2.66, 2.66, 2.68, 2.68, 2.68, 2.68], "Al": [3.02, 3.02, 3.07, 3.07, 3.08, 3.29]}, "guest's Bader charge, e": 0.83, "guest's Bader volume, Å³": 13.2, "guest's moment, μB": 0.0, "relaxation volume, Å³": 8.1, "atoms around the guest (x y z from it, Å)": "Os 1.51 1.52 1.53; Os 1.51 -1.52 1.53; Os -1.56 -1.72 1.31; Os -1.56 1.72 1.31; Os -1.51 1.54 -1.59; Os -1.51 -1.54 -1.59; Os 1.55 1.51 -1.59; Os 1.55 -1.51 -1.59; Al -3.01 0.00 -0.11; Al 3.02 0.00 -0.02; Al 0.09 3.07 -0.10; Al 0.09 -3.07 -0.10; Al 0.01 0.00 -3.08; Al -1.48 0.00 2.93"}, "path": {"about": "Energies here are r²SCAN's with the quicker settings, over form A, which is the lowest with the final ones. These hops can be repeated without end, and each round advances the guest by 2.12 Å along [1 0 1] on average.", "forms": {"A": {"energy, eV": 0.0, "form": "The guest is on a site of Al, 0.19 Å from its centre. Empty or shared site: Os (2.4 Å from the guest). An atom of Os (4.7 Å from the guest) stands on a site of Al."}, "B": {"energy, eV": 0.11, "form": "The guest is on a site of Al, 0.16 Å from its centre. Empty or shared site: Os (2.4 Å from the guest). An atom of Os (3.9 Å from the guest) stands on a site of Al."}, "C": {"energy, eV": 1.83, "form": "The guest is on a site of Al, 0.04 Å from its centre. Empty site: Al (4.2 Å from the guest)."}, "D": {"energy, eV": 1.74, "form": "The guest is on a site of Al, 0.1 Å from its centre. Empty site: Al (2.9 Å from the guest)."}}, "hops": [{"from": "B", "to": "C", "in which": "an atom of Os moves 2.18 Å", "top, eV": 2.43}, {"from": "C", "to": "D", "in which": "an atom of Al moves 3.07 Å", "top, eV": 4.36}, {"from": "D", "to": "D", "in which": "the guest moves 2.8 Å", "top, eV": 4.04}, {"from": "D", "to": "C", "in which": "an atom of Al moves 3.07 Å", "top, eV": 4.36}, {"from": "C", "to": "B", "in which": "an atom of Os moves 2.18 Å", "top, eV": 2.43}]}, "notes_on_the_results": {"doubts": ["A host atom's hop limits the path, and atoms can take wrong sites well under its top. Cycles with two host atoms on wrong sites weren't tried, so the barrier is an upper bound."]}, "run_times": ["r²SCAN relaxation of the perfect supercell, in our DFT code (108 atoms): 31 s on 16 vCPUs (AMD EPYC).", "r²SCAN single points at the full cutoff, on the fine mesh with a search for lower electronic states, and on the coarse mesh, in our DFT code, 6 runs (107 to 108 atoms): 37 to 54 s each on one H100.", "single points in PBEsol, RPBE, optB86b-vdW, in our DFT code, 4 runs (107 to 108 atoms): 12 to 28 s each on one H100.", "relaxations of a reference crystal or molecule in each functional, in our DFT code, 8 runs (1 to 4 atoms): 6 to 42 s each on 8 vCPUs (AMD EPYC).", "a search for forms and paths with the learned potential PET-MAD-S 1.6, which only proposes structures (107 atoms): 1,647 s on 8 vCPUs (AMD EPYC).", "a stretch of the search for the lowest path, which is many r²SCAN relaxations and elastic bands, in our DFT code, 2 runs (107 atoms): 79 to 82 s each on one H100.", "a search for forms and paths with the learned potential PET-OMat-S 1.0, which only proposes structures (107 atoms): 904 s on 8 vCPUs (AMD EPYC).", "a search for single sites' forms with the learned potential PET-MAD-S 1.6, which only proposes structures, 2 runs (107 to 108 atoms): 47 to 162 s each on 4 vCPUs (Intel Xeon).", "r²SCAN relaxations of one site, in our DFT code, 2 runs (107 to 108 atoms): 82 to 84 s each on 8 vCPUs (AMD EPYC, AMD EPYC 9755)."]}